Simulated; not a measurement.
{"formula": "BiCoIrO6", "space_group": "P4_2nm", "property": "infrared spectrum", "method": {"name": "PBEsol+U (U = 3.32 eV on Co and 2.5 eV on Ir), from the harmonic vibrations at Γ and the Born charges", "program": "dft", "known_error": "In our tests of r²SCAN on 200 measured infrared and Raman lines of 41 crystals, half of the frequencies were within 1.6% and nine in ten within 7%, soft ones worst, but no intensity was compared with a measurement; none of those tests was on a magnet or was in PBEsol+U."}, "notes": ["By symmetry, the optical modes are 3B1 + 9B2, seen in Raman spectra alone; 8A1 + 14E, seen in both Raman and infrared spectra; and 3A2, seen in neither.", "Only a few kinds of bond are examined in naming a mode's motion, so it may also stretch others.", "The lines are at their harmonic, transverse frequencies. Stability away from Γ wasn't calculated. Intensities are areas, averaged over directions and for a mole of the formula as it's written. A relative one has the largest as 100, and is null where symmetry forbids the line. Brackets give the direction of the field that is absorbed. Only the main shares of the kinetic energy are given.", "The values leave out spin–orbit coupling.", "The remaining notes are on the crystal's structure and ground state.", "The magnetic orders were compared without spin–orbit coupling, which is strong on Ir, and can change which is lowest.", "r²SCAN+U can choose the wrong magnetic order, or give one to a crystal that really has none."], "caution": "The crystal's structure or ground state is in some doubt; see the notes after the results.", "values": {"infrared_active_lines": 22, "strongest_line_cm-1": null}, "structure": {"cell": {"a": 4.684, "c": 9.66}, "sites": [["Bi", "2a", 0, 0, 0], ["Co", "2a", 0, 0, 0.3309], ["Ir", "2a", 0, 0, 0.6679], ["O", "4c", 0.1796, 0.1796, 0.5051], ["O", "4c", 0.1938, 0.1938, 0.8187], ["O", "4c", 0.2091, 0.2091, 0.1714]], "relaxed_in": "r²SCAN+U (U = 2.3 eV on Co)", "starting_structure": "a calculated one from the Alexandria database"}, "ground_state": {"method": "r²SCAN+U", "program": "dft", "energy_above_hull_meV_per_atom": 23, "magnetic_order": "antiferromagnetic"}, "notes_on_the_results": {"notes": ["In r²SCAN+U the gap is under 0.3 eV, so the crystal was relaxed again in PBEsol+U, with a U of 3.32 eV on Co and 2.5 eV on Ir. These results are for that crystal, and the structure that is given is the one from which it began. The new cell is 0.9% smaller, and its gap on the k-mesh is 0.11 eV. In PBEsol+U the least direct gap is only 0.20 eV, under our limit of 0.3 eV, below which the response to a field may not be converged. So the spectrum's numbers are only as calculated, and none but the number of lines counts as a value.", "The Born charges, as means over directions and each element's atoms, are 5.64 for Bi, 2.10 for Co, 6.03 for Ir and −2.30 for O. A line's dipole needn't follow from the mean Born charges, since their principal values run from 1.21 to 3.32 for Co, from 4.43 to 8.34 for Ir and from −5.39 to −0.74 for O.", "The remaining notes are on the crystal's structure and ground state.", "The ground state's band edges weren't searched for again with spin–orbit coupling, so its gap with that may be too wide.", "The crystal has moments on Ir, which has no U, and in our tests on such compounds so narrow a gap in r²SCAN+U was typically a seventh of HSE06's."]}, "run_times": {"this_property": ["PBEsol+U single point, 6 runs (36 atoms, 32 k-points, spin-polarised): 22 to 48 s each on 4 vCPUs (AMD EPYC), summing to 3.4 min.", "PBEsol+U single point, 2 runs (36 atoms, spin-polarised): 17 s (128 k-points) and 20 s (100 k-points) on 16 vCPUs (AMD EPYC).", "PBEsol+U search for the lowest filling of the orbitals (36 atoms, 9 k-points, spin-polarised, light settings): 2.2 min on 4 vCPUs (AMD EPYC).", "PBEsol+U relaxation (36 atoms, 75 k-points, spin-polarised, 6 steps): 29 s on 16 vCPUs (AMD EPYC).", "PBEsol+U single point with band energies, 2 runs (36 atoms, 100 k-points, spin-polarised): 28 s (bands at 11 k-points) and 43 s (bands at 35 k-points) on 16 vCPUs (AMD EPYC).", "PBEsol+U DFPT Γ-point phonons, permittivity and Born charges with their ground state (36 atoms, 100 k-points, 300-point k-mesh for the density and further k-points of its own for the field's response, spin-polarised): 32 min on 32 vCPUs (Intel Xeon).", "Together these used 18 vCPU-hours."]}}